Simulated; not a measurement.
{"formula": "MgSnO3", "space_group": "R-3", "property": "point defect", "of": {"defect": "Sn on Mg's site"}, "method": {"name": "HSE06 supercell at one k-point, with the atoms held where r²SCAN left them after a search in PBEsol, and corrected for its size", "program": "VASP 6.6.1, with our DFT code for the band gap and the permittivities, and pydefect 0.10.1 for the correction", "known_error": "This sort of defect wasn't checked systematically, but donors' levels deeper than 0.1 eV were 0.3 eV from measured ones on average, and anion vacancies' 0.5 eV."}, "notes": ["Charges from +2 to 0 were calculated, in a supercell of 80 atoms whose images lie 10.5 Å apart. There, at one mean-value k-point, away from Γ, VASP relaxed eleven defect structures with PBEsol, and then, with r²SCAN, the best at each charge that the defect held. A relaxation stops, often at its first step in the second functional, once it is predicted to gain under 4 meV more in the first or 8 meV in the second, and that gain is counted. One that runs out of steps may have up to 50 meV left. The size correction (after Kumagai and Oba) uses a static permittivity of 9.7 to 10.4 by axis.", "VASP then ran HSE06 on four of the defect's structures and on the perfect cell, with the atoms held. Those are the states that were stable in r²SCAN or might become so, and the hybrid hasn't tested any other charge. The valence-band top is the perfect cell's highest level, moved by r²SCAN's step from its k-point to the true top, and the gap of 4.5 eV is HSE06's by our DFT code. These values leave out spin–orbit coupling, which hardly changes the ground state's gap.", "Only the nearest neighbours are listed, so longer bonds may be left out.", "The remaining notes are on the crystal's structure and ground state.", "The gap in r²SCAN is typically 20 to 30% too narrow, by our tests."], "caution": "Some of these results are doubtful; see the notes after them.", "structure": {"cell": {"a": 5.265, "c": 14.102}, "sites": [["Mg", "6c", 0, 0, 0.1435], ["Sn", "6c", 0, 0, 0.3523], ["O", "18f", 0.0056, 0.3031, 0.2512]], "relaxed_in": "r²SCAN", "starting_structure": "a calculated one from the Materials Project"}, "values": {"host_band_gap_eV": 4.51, "stable_charges": null, "transition_levels": [{"charges": "+2/0", "above_valence_band_eV": null, "below_conduction_band_eV": null}]}, "ground_state": {"method": "r²SCAN", "program": "our DFT code", "energy_above_hull_meV_per_atom": 9, "magnetic_order": "none"}, "notes_on_the_results": {"notes": ["As the Fermi level rises through the gap, the defect's charge seems to go from +2 to 0. (+2/0) isn't settled: at a charge of +1, the study in r²SCAN, with self-interaction taken out, traps its electron, and the hybrid binds it less than that study does, and by under 0.6 eV if at all, on a structure from that study. Whatever that state's energy, the charges +2 and 0 cross 4.12 eV above the valence-band top and 0.40 eV below the conduction-band bottom. The charge of 0 may not be stable at all, since the state at a charge of +1 may lie lower. No negative state was found to be stable in the gap.", "Counting from the valence-band top, the study from r²SCAN's energies, in the same gap, has (+2/+1) at 3.69 eV; (+1/0) not settled. That study's energy at a charge of +1 isn't plain r²SCAN's, whose self-interaction tends to spread a carrier. The trapped electron's energy is taken from its orbital, as calculated in the same structure without that carrier. Not all of that study's levels are settled.", "At a charge of +2, it has 6 O at 2.04 to 2.14 Å, where Mg had 6 O at 2.06 to 2.19 Å. At a charge of 0, it has 6 O at 2.27 to 2.42 Å, where Mg had 6 O at 2.06 to 2.19 Å.", "With self-interaction taken out, the study in r²SCAN traps an electron 0.82 eV from the conduction-band bottom, at a charge of +1. Methods can differ by half an eV or more on such a carrier, even on one structure.", "No run was made at a negative charge, since the search stops where PBEsol shows no level of the defect's own for more electrons, so such a state isn't ruled out.", "These further numbers aren't settled. A state at a charge of +1 isn't counted, since a carrier is bound less than in r²SCAN with its self-interaction taken out. If it is counted, then by HSE06's own states, at +2, +1 and 0, the metastable (+2/+1) lies 0.30 eV below the conduction-band bottom.", "HSE06 often makes so wide a gap too narrow, by a few tenths of an eV or, in the widest, by over 2 eV, so levels may lie further from one edge or both than is given, and one just inside the true gap may be missed."]}, "run_times": {"this_property": ["Our DFT code, r²SCAN single point (10 atoms, 98 k-points): 7 s on 4 vCPUs (Intel Xeon Platinum 8259CL).", "Our DFT code, HSE06 single point with band energies (10 atoms, 4×4×4 k-mesh, bands at 2 k-points): 11 s on 16 vCPUs (AMD EPYC).", "Our DFT code, r²SCAN single point with band energies (10 atoms, 196 k-points, bands at 4 k-points): 7 s on 4 vCPUs (Intel Xeon Platinum 8488C).", "Our DFT code, r²SCAN DFPT Γ-point phonons, permittivity and Born charges with their ground state (10 atoms, 98 k-points, further k-points of its own for the field's response): 9 s on 16 vCPUs (AMD EPYC).", "pydefect, finite-size charge corrections, 16 runs: 2 to 4 s each on 4 vCPUs (AMD EPYC), summing to 40 s.", "Its runs, timed or not, include those on the perfect crystal, and the semilocal search for the defect's structures."]}}